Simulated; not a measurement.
{"material": "amorphous Si₅₆B₃₈Ca₆ oxide", "nominal_atomic_percent": {"B": 13.82, "Ca": 2.18, "O": 63.64, "Si": 20.36}, "how_its_cells_were_made": "The learned potential PET-MAD-S 1.6 cooled 6 melts of about 101 atoms (starting temperature 3800 to 4500 K) at 100 to 120 K/ps, with its pressure corrected to DFT's, to 45% of their starting temperature, and then to 300 K in a few ps. VASP, in r²SCAN+rVV10 without spin, then relaxed each glass's atoms and volume at 0 K. Springs kept the hot anions from pairing. So fast a quench leaves more disorder than a real glass has, and the composition may really crystallise or unmix.", "cell": "Number 5 of 6. One cell's values scatter about the glass's.", "atoms_in_the_cell": {"B": 14, "Ca": 3, "O": 64, "Si": 20}, "structure": {"method": "A learned potential's quench, last relaxed in r²SCAN+rVV10 by our DFT code.", "cubic_cell_side_angstrom": 10.906, "positions_angstrom": {"B": [[7.09, 4.65, 4.95], [1.79, 1.02, 4.6], [10.81, 3.05, 7.93], [6.56, 2.19, 9.77], [10.27, 10.18, 0.3], [1.39, 9.73, 7.9], [8.23, 0.44, 10.51], [0.2, 4.58, 3.14], [0.2, 5.41, 7.89], [6.16, 6.08, 3.11], [2.35, 5.88, 3.05], [5.97, 0.22, 8.32], [5.65, 7.05, 9.12], [0.08, 2.2, 3.54]], "Ca": [[7.05, 7.99, 0.78], [0.66, 1.17, 9.93], [3.42, 5.88, 7.59]], "O": [[4.96, 0.66, 1.39], [10.67, 4.33, 7.24], [7.65, 1.4, 4.98], [7.16, 10.55, 7.89], [0.63, 10.15, 0.08], [2.86, 7.13, 2.76], [7.99, 5.13, 0.59], [3.13, 0.8, 4.65], [7.77, 4.96, 8.86], [1.49, 3.45, 0.11], [1.06, 1.22, 3.45], [3.14, 4.77, 3.17], [7.2, 1.89, 2.45], [3.95, 3.56, 0.98], [7.0, 4.41, 6.31], [6.7, 8.08, 9.23], [9.44, 9.25, 0.92], [1.83, 8.99, 4.35], [2.86, 7.02, 5.88], [1.29, 2.55, 8.09], [2.39, 9.6, 8.82], [1.17, 5.26, 8.94], [3.43, 2.65, 9.44], [0.68, 8.32, 2.13], [9.24, 7.0, 1.87], [7.86, 3.84, 4.15], [7.6, 1.63, 10.45], [9.05, 8.73, 8.3], [9.55, 0.45, 10.8], [3.46, 3.82, 7.04], [9.91, 4.54, 2.44], [1.11, 1.12, 5.78], [4.32, 7.7, 9.13], [5.71, 6.22, 7.91], [4.81, 2.63, 3.21], [1.25, 8.92, 6.84], [5.91, 1.52, 8.78], [10.66, 6.69, 7.72], [10.57, 5.42, 0.12], [4.94, 10.26, 8.53], [9.82, 10.73, 5.75], [6.38, 7.27, 2.62], [7.51, 9.69, 5.22], [2.65, 1.16, 0.52], [3.3, 1.12, 7.31], [2.91, 9.85, 2.18], [3.61, 9.61, 6.15], [5.8, 0.09, 3.67], [10.03, 1.98, 7.34], [9.69, 8.15, 5.76], [0.97, 5.71, 3.11], [8.09, 6.68, 6.96], [0.46, 10.76, 8.01], [7.62, 10.11, 10.29], [9.67, 1.93, 3.38], [6.45, 5.73, 4.44], [5.91, 6.18, 10.32], [5.63, 5.03, 2.33], [4.0, 9.69, 10.83], [6.2, 3.45, 10.19], [9.45, 9.22, 3.47], [0.58, 3.46, 3.79], [10.39, 3.27, 9.39], [5.47, 0.48, 6.13]], "Si": [[7.12, 5.52, 7.48], [0.46, 4.35, 10.12], [3.91, 9.28, 9.27], [3.56, 10.78, 1.03], [4.39, 4.03, 2.48], [9.43, 5.51, 1.25], [2.97, 2.73, 0.05], [9.12, 9.46, 5.04], [5.66, 1.35, 2.67], [10.76, 0.7, 6.7], [7.64, 9.32, 8.83], [10.01, 8.42, 2.19], [2.44, 8.52, 5.78], [6.65, 0.14, 5.06], [3.85, 0.29, 6.05], [2.91, 2.61, 7.86], [2.11, 8.58, 2.82], [9.41, 7.54, 7.21], [6.94, 4.89, 10.26], [8.13, 2.32, 3.74]]}}, "density": {"method": "The volume that VASP's r²SCAN+rVV10 gave after the learned potential's quench.", "known_error": "It was 4% from the measured density (root mean square) in 45 oxide glasses and dense films.", "g_per_cm3": 2.38}, "thermal_conductivity": {"method": "Calculated by the harmonic theory of Allen and Feldman, in r²SCAN+rVV10 without spin, by our plane-wave PAW DFT code. That relaxed the cell's atoms again at its volume, to 0.003 eV/Å, and found its force constants by perturbation theory, at 500 eV and Γ. They were interpolated to 4×4×4 wavevectors, with the long-ranged forces of the Born charges. A mode's diffusivity sums its couplings to the others by the heat flux, and we gave that sum's delta function a Gaussian's standard deviation of 1.7 meV, which is four spacings of the lower half of the modes. The modes have Bose–Einstein statistics, and the structure is frozen at every temperature. Anharmonicity, the long free paths of sound waves, any electrons' heat and a film's interfaces are left out.", "known_error": "It usually reads low, and it failed its check on films. For about 55 bulk oxide glasses at room temperature, it gave a median 0.8 of the measured value, and 0.65 to 1.1 for eight in ten. About a quarter of those were measured as diffusivities, which we multiplied by our own heat capacities. For 19 oxide and nitride films the median was 0.8 too, but that range was 0.5 to 1.6, and it predicted the changes between one laboratory's films no better than assuming none. In–Zn and In–Ga–Zn oxides read 0.45 to 0.75, and no oxide of Hf or Zr could be checked. Other temperatures are nearly unchecked, and the cold values can be much lower still, as Si₃N₄'s was at 100 K.", "at_300_k_w_per_m_k": 0.81, "along_x_y_and_z_at_300_k_w_per_m_k": [0.775, 0.913, 0.741], "by_temperature_w_per_m_k": {"100 K": 0.392, "150 K": 0.546, "200 K": 0.659, "250 K": 0.744, "300 K": 0.81, "400 K": 0.904, "500 K": 0.966, "600 K": 1.01}}, "dielectric_response": {"method": "Perturbation theory in r²SCAN+rVV10 by our DFT code, on a shifted 2×2×2 mesh, with the ions' part from the harmonic modes at Γ. One soft mode can dominate that part in a cell.", "known_error": "These weren't themselves checked against measurements. In 356 oxide cells both constants were a median 2% above those of a method in VASP, whose static constant erred by about 25% against measured oxides. That one was 1.6 to 1.8 times too high for five of nine films with much La or Zr, and only 0.4 to 0.6 of the four highest measured constants, those of Nb₂O₅, SrTa₂O₆, LaLuO₃ and a bismuth borate.", "electronic_dielectric_constant": 2.34, "static_dielectric_constant": 4.89, "mean_born_charges_e": {"B": 2.26, "Ca": 2.33, "O": -1.63, "Si": 3.27}}, "run_times": ["r²SCAN+rVV10 relaxation, perturbation theory with a field and Allen–Feldman sums in our DFT code (101 atoms): 359 s on 16 vCPUs (AMD EPYC)."]}